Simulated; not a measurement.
{"formula": "Cs2OsCl6", "space_group": "I4/mmm", "property": "relaxed structure and formation energy", "method": {"name": "r²SCAN+rVV10", "program": "our DFT code"}, "notes": ["The values with spin–orbit coupling rest on a further run, with no atom moved and the spins started along c. All the others leave it out. In our tests on six compounds, our DFT code and VASP differed by 0.01 eV per atom on average in the coupling's effect on the formation energy.", "The hull is built from a list of measured and predicted phases of these elements, in the same method. Most of those were relaxed by a learned potential and then loosely by DFT, which in a few left the potential's cell as it was.", "In our tests the cohesive energies of 22 transition metals missed by 0.4 eV per atom on average, and a compound carries its elements' errors in proportion.", "A label such as Cl1 counts that element's sites, in the structure's order.", "The formation energy is relative to bcc Cs, hcp Os and Cl₂ molecules.", "Its gap is called direct or indirect in the zone of the magnetic cell, which is 4 times as large as the crystal's primitive cell and folds its bands.", "Without a U, the gap in r²SCAN+rVV10 of a compound with moments on an open d shell can be several times too narrow.", "The magnetic orders were compared without spin–orbit coupling, which is strong on Os, and can change which is lowest.", "r²SCAN+rVV10 can choose the wrong magnetic order, or give one to a crystal that really has none."], "caution": "Some of these results are doubtful; see the notes after them.", "values": {"formation_energy_eV_per_atom": -1.556, "energy_above_hull_meV_per_atom": 0, "cohesive_energy_eV_per_atom": 3.56, "band_gap_eV": 0.4, "gap_is_direct": false, "least_direct_gap_eV": 0.41, "density_g_per_cm3": 4.27, "volume_Å3_per_atom": 28.88, "magnetic_order": "antiferromagnetic", "kind_of_order_is_decided_in_this_method": true, "net_moment_μB_per_formula_unit": 0.0, "formation_energy_with_spin_orbit_eV_per_atom": -1.567, "band_gap_with_spin_orbit_eV": 0.45, "dimensions_of_bonding": 3, "is_polar": false, "nearest_neighbours_Å": {"Os–Cl": 2.34, "Cs–Cl": 3.56}, "neighbours": {"Cs": "12 Cl (4 at 3.56 and 8 at 3.60 Å) [CsCl₁₂ cuboctahedron]", "Os": "6 Cl (4 at 2.34 and 2 at 2.36 Å) [OsCl₆ octahedron]", "Cl1": "1 Os at 2.36 Å and 4 Cs at 3.56 Å", "Cl2": "1 Os at 2.34 Å and 4 Cs at 3.60 Å"}, "lowest_mixture_of_other_formulas": [{"formula": "CsOsCl6", "space_group": "C2/c", "share_of_atoms": 0.444, "formation_energy_eV_per_atom": -1.198, "structure_is_from": "OQMD"}, {"formula": "Cs3Os2Cl9", "space_group": "P6_3/mmc", "share_of_atoms": 0.389, "formation_energy_eV_per_atom": -1.443, "structure_is_by_analogy": true}, {"formula": "CsCl", "space_group": "Pm-3m", "share_of_atoms": 0.167, "formation_energy_eV_per_atom": -2.341, "structure_is_from": "the Materials Project"}], "energy_above_that_mixture_meV_per_atom": -73}, "measured": ["Measured on Cs2OsCl6 (cubic, Fm-3m): density 4.24 g/cm³."], "structure": {"cell": {"a": 7.111, "c": 10.281}, "sites": [["Cs", "4d", 0, 0.5, 0.25], ["Os", "2a", 0, 0, 0], ["Cl", "4e", 0, 0, 0.2296], ["Cl", "8h", 0.2326, 0.2326, 0]], "relaxed_in": "r²SCAN+rVV10", "before_relaxation": {"source": "a calculated one from the Open Quantum Materials Database", "space_group": "I4/mmm", "cell": {"a": 7.564, "c": 9.737}, "sites": [["Cs", "4d", 0, 0.5, 0.25], ["Os", "2a", 0, 0, 0], ["Cl", "4e", 0, 0, 0.2404], ["Cl", "8h", 0.2207, 0.2207, 0]]}}, "notes_on_the_results": {"notes": ["DFT reaches this structure both by itself and after a learned potential has taken the relaxation's first steps. No distortion of lower symmetry was looked for, except any that an order of spins or orbitals brings, so the crystal may be unstable against one.", "No other structure of this formula was found to lie lower.", "By the formula's charges, its Os has four 5d electrons, and in an octahedron spin–orbit coupling usually leaves such an ion with no moment (J = 0). So the real crystal may well have no moments on Os, and no order of them. In our tests K₂OsBr₆ and Ba₂YIrO₆ kept their moments even with the coupling, though both are really non-magnetic (Warzanowski et al., doi:10.1103/PhysRevB.108.125120, 2023; and Hammerath et al., arXiv:1707.06027, 2017)."], "on_the_method": {"known_error": "On compounds with a large volume per atom in our tests, it missed measured formation enthalpies by 0.06 eV per atom and volumes by 1.7% on average. Its competing phases and elements may have used any of our builds. Put on one zero, their energies agreed within 0.13 meV per atom in nine of ten, but about one magnetic run in fifty ended in another state."}}, "run_times": {"relaxation_and_ground_state": ["The learned potential PET-MAD, first guess at the structure, which DFT may not use (9 atoms): 8 s on 4 vCPUs (AMD EPYC).", "Our DFT code, r²SCAN+rVV10 single point, 5 runs (9 atoms, spin-polarised): from 29 s (4×4×4 k-mesh, light settings) to 42 s (75 k-points) on 4 vCPUs (Intel Xeon), summing to 2.8 min.", "Our DFT code, r²SCAN+rVV10 relaxation, 4 runs (spin-polarised): from 37 s (9 atoms, 144 k-points, 4 steps) to 3.2 min (18 atoms, 36 k-points, 6 steps) on 16 vCPUs (Intel Xeon), summing to 6.1 min.", "Our DFT code, r²SCAN+rVV10 single point, 13 runs: from 9 s (9 atoms, 75 k-points, light settings) to 33 s (18 atoms, 32 k-points, spin-polarised, light settings) on 4 vCPUs (Intel Xeon), summing to 4.6 min.", "Our DFT code, r²SCAN+rVV10 single point, 13 runs (spin-polarised): from 6 s (18 atoms, 32 k-points, light settings) to 6.0 min (36 atoms, 48 k-points) on 16 vCPUs, summing to 9.2 min.", "Our DFT code, r²SCAN+rVV10 relaxation, 13 runs (spin-polarised): from 7 s (9 atoms, 45 k-points, 5 steps) to 4.2 min (36 atoms, 16 k-points, 7 steps) on 16 vCPUs, summing to 13 min.", "Our DFT code, r²SCAN+rVV10 single point with band energies, 3 runs (36 atoms, spin-polarised): from 60 s (12 k-points, bands at 13 k-points) to 3.1 min (48 k-points, bands at 16 k-points) on 16 vCPUs, summing to 5.5 min.", "Our DFT code, r²SCAN+rVV10+SOC single point with band energies (36 atoms, 12 k-points, bands at 13 k-points): 3.0 min on 16 vCPUs (Intel Xeon).", "Together these used 10 vCPU-hours."]}}